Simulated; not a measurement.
{"formula": "Sc4Co", "space_group": "I4_1/amd", "property": "magnetic ground state among collinear orders", "method": {"name": "r²SCAN", "program": "dft", "known_error": "On metals with no moment on V to Ni or in an f shell in our tests, it told rightly whether a magnet has a net moment or is an antiferromagnet in 4 of 7, gave moments to 7 of 18 that have no magnetic order, and made weak magnets' moments several times too large. Its competing phases and elements may have used any of our builds. Put on one zero, their energies agreed within 0.13 meV per atom in nine of ten, but about one magnetic run in fifty ended in another state."}, "notes": ["The moments are spins alone, and a site's is that within a sphere whose radius is about 0.4 of its atom's shortest bond.", "The polarisation is averaged over about 0.1 eV.", "Another structure of this formula, one from Alexandria in space group I4/m, lies 44 meV per atom below the crystal.", "r²SCAN puts the magnetic metals Cr, Fe and Co too low in energy beside many of their compounds, so one that has been made can seem unstable, most of all where that element is among its competing phases."], "caution": "Some of these results are doubtful; see the notes after them.", "structure": {"origin_choice": 2, "cell": {"a": 7.677, "c": 7.505}, "sites": [["Sc", "16h", 0, 0.0497, 0.207], ["Co", "4a", 0, 0.75, 0.125]], "relaxed_in": "r²SCAN", "starting_structure": "a calculated one from the Alexandria database"}, "values": {"magnetic_order": "ferromagnetic", "kind_of_order_is_decided_in_this_method": false, "net_moment_μB_per_formula_unit": 0.87, "magnetisation_T": 0.092, "site_moments_μB": {"Sc": 0.08, "Co": -0.03}, "spin_polarisation_at_fermi_level_percent": 21, "list_of_orders": [{"order": "parallel spins", "energy_meV_per_magnetic_atom": 0}, {"order": "no moments", "energy_meV_per_magnetic_atom": 12.8}]}, "ground_state": {"method": "r²SCAN", "program": "dft", "energy_above_hull_meV_per_atom": 59}, "notes_on_the_results": {"notes": ["By their coarse meshes of k-points, the list's energies can be several meV off.", "The magnetic order is undecided, since a rougher run with opposed spins, which are slight within the atomic spheres, ended near or below parallel spins and wasn't followed up. The values are for the lowest of the other states. DFT often gives a metal weak moments that the real one lacks, so this one's may not be real.", "No state is clearly lower than this one, of those found from eight collinear starts. The list's distances and energies, per Sc, are from rougher runs with fewer k-points, on the structure relaxed from parallel spins. With the two compared states relaxed and with the full k-points, the best other state lies 12.4 meV per Sc higher. One rougher run, whose opposed spins are slight within the atomic spheres, ended 2.3 meV per Sc above parallel spins, and isn't counted among the other states. So parallel spins may lead by less or not at all."]}}